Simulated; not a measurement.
{"formula": "FeNi", "space_group": "P4/mmm", "property": "vacancy", "of": {"defect": "Ni vacancy", "charge": 0}, "method": {"name": "r²SCAN supercell, relaxed in a fixed cell", "program": "dft", "known_error": "In 25 pure metals the vacancy's energy was 0.3 eV from the measured one on average and up to 1.1 eV off; no alloy or metallic compound was checked, and of magnetic compounds only two oxides, whose O vacancies were 0.3 and 0.9 eV too high."}, "notes": ["It is in a ferromagnetic supercell of 64 atoms that repeats every 10.0 Å.", "In the compound the chemical potential of Ni is at most its element's, and wherever it is lower, the vacancy costs less by as much.", "The remaining notes are on the crystal's structure and ground state.", "r²SCAN can give a metal moments that are too large, or that the real one lacks, and can choose the wrong order."], "values": {"formation_energy_with_its_atom_put_in_its_element_eV": 2.04, "the_same_with_no_atom_moved_eV": 2.14, "element_as": "ferromagnetic fcc Ni (space group Fm-3m)", "change_of_net_moment_muB": -0.1}, "structure": {"cell": {"a": 2.513, "c": 3.533}, "sites": [["Fe", "1a", 0, 0, 0], ["Ni", "1d", 0.5, 0.5, 0.5]], "relaxed_in": "r²SCAN", "starting_structure": "a measured one from the Crystallography Open Database"}, "ground_state": {"method": "r²SCAN", "program": "dft", "energy_above_hull_meV_per_atom": 0, "magnetic_order": "ferromagnetic"}, "notes_on_the_results": {"notes": ["Relaxing moves the nearest atoms: 8 Fe by 0.03 Å inwards on average; 4 Ni by 0.02 Å outwards on average.", "A learned potential (PET-OMat) gave DFT its first guess, and found no other low minimum by pushing the atoms around this vacancy."]}, "run_times": {"this_property": ["The learned potential PET-OMat, relaxations of a supercell with a vacancy (63 atoms, 1 defect position): 29 s on 16 vCPUs (AMD EPYC).", "r²SCAN relaxation in a fixed cell, 2 runs (3×3×3 k-mesh, spin-polarised): 55 s (63 atoms, 4 steps) and 75 s (64 atoms, 6 steps) on 16 vCPUs (AMD EPYC).", "r²SCAN single point, 2 runs (2 atoms, spin-polarised): 6 s (864 k-points) and 14 s (6,144 k-points) on 4 vCPUs (AMD EPYC).", "r²SCAN single point, 2 runs (63 atoms, spin-polarised): 44 s (3×3×3 k-mesh) and 2.5 min (192 k-points) on 16 vCPUs (AMD EPYC).", "Together these used 95 vCPU-minutes.", "Its runs, timed or not, include those on the perfect crystal, but not any shared ones behind its element's energy."]}}